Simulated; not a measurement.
{"formula": "Y5PtAg4", "space_group": "P4/mmm", "property": "plasma frequency and Fermi velocity", "method": {"name": "r²SCAN", "program": "The DFT code and BoltzTraP2 26.3.1", "known_error": "In our tests on 28 metals, its plasma frequencies missed the measured ones by 13% in the median and were mostly too high, most of all in the magnets Fe and FeSn, at 1.7 and 2.6 times the measured."}, "notes": ["BoltzTraP2 interpolated the bands from 570 irreducible k-points. The sums over the Fermi surface are at 300 K, without spin–orbit coupling. The plasma frequency is Drude's, unscreened. All electrons are taken to have one mean free path λ, which isn't calculated. Correlations that make electrons heavier are left out."], "values": {"plasma_frequency_eV": 4.85, "rms_fermi_velocity_1e5_m_per_s": 5.87, "resistivity_times_mean_free_path_1e-16_ohm_m2": 12.8, "lowest_plasma_frequency_eV": 4.56, "highest_plasma_frequency_eV": 4.99, "resistivity_times_mean_free_path_along_best_axis_1e-16_ohm_m2": 11.7, "resistivity_times_mean_free_path_along_worst_axis_1e-16_ohm_m2": 15.5}, "structure": {"cell": {"a": 3.58, "c": 18.147}, "sites": [["Y", "1a", 0, 0, 0], ["Y", "2g", 0, 0, 0.2033], ["Y", "2g", 0, 0, 0.4084], ["Pt", "1d", 0.5, 0.5, 0.5], ["Ag", "2h", 0.5, 0.5, 0.1013], ["Ag", "2h", 0.5, 0.5, 0.3037]], "relaxed_in": "r²SCAN", "starting_structure": "a calculated one from the Alexandria database"}, "ground_state": {"method": "r²SCAN", "program": "dft", "energy_above_hull_meV_per_atom": 15, "magnetic_order": "none"}, "notes_on_the_results": {"notes": ["The plasma frequency is 4.99 eV in the ab plane and 4.56 along c, with a root mean square of 4.85. On their own k-mesh, these sums have 0.61 states per eV and atom at the Fermi level.", "The resistivity times λ is 11.7 × 10⁻¹⁶ Ω m² in the ab plane and 15.5 along c, with a harmonic mean of 12.8."]}, "run_times": {"this_property": ["r²SCAN single point with band energies (10 atoms, 256 k-points, bands at 45 k-points): 24 s on 4 vCPUs (AMD EPYC).", "r²SCAN single point with band energies, 6 runs (10 atoms, 256 k-points): from 8 s (bands at 255 k-points) to 21 s (bands at 570 k-points) on 16 vCPUs (AMD EPYC), summing to 90 s.", "BoltzTraP2, band interpolation and Boltzmann transport, 4 runs (10 atoms, 9 bands): from 6 s (255 irreducible k-points) to 9 s (570 irreducible k-points) on 4 vCPUs (AMD EPYC), summing to 29 s.", "Together these used 28 vCPU-minutes."]}}